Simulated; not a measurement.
{"formula": "Ba3MgSi2O8", "space_group": "P-3", "property": "phonon spectrum", "method": {"name": "harmonic phonons by finite displacements in r²SCAN", "program": "The DFT code for the forces and phonopy 4.13 for the interpolation, with our own scripts for the force constants and sums", "known_error": "In our tests of r²SCAN on insulators without moments, the highest optical frequency at Γ, without any longitudinal shift, was typically 1.3% from the measured one (91 crystals) and the entropy at 298 K 1.2% (62), with nine in ten within about 6 and 4%, but one soft polar mode was 30% too low."}, "notes": ["The force constants are from frozen waves at 4 distinct wavevectors, on a superlattice that is at least 14 Å across.", "The LO–TO splitting is from Born charges and ε∞ found by perturbation theory with r²SCAN.", "The optical frequencies at Γ are without the shift of the longitudinal modes.", "The sums over the modes are given whether or not the crystal survives to each temperature, and leave out anharmonicity and thermal expansion.", "An instability between the calculated wavevectors could be missed, as could a weak one to a uniform strain.", "The Debye temperature is that of a Debye spectrum with the same mean frequency, and can lie far from the usual one, which rests on the sound waves.", "The dispersion's lines are in the reciprocal axes of the conventional cell, and run from Γ up to the wave that doubles the primitive cell. A point with * is interpolated, which is least sure for the lowest branches, and can make a real mode imaginary. At ζ = 0 the longitudinal modes have their shift for that direction. Only the lowest and the highest modes are listed, and … stands for the rest.", "The remaining notes are on the crystal's structure and ground state.", "The gap in r²SCAN is typically 20 to 30% too narrow, by our tests."], "structure": {"cell": {"a": 9.727, "c": 7.284}, "sites": [["Ba", "1a", 0, 0, 0], ["Ba", "2d", "1/3", "2/3", 0.0085], ["Ba", "6g", 0.0021, 0.3341, 0.6811], ["Mg", "1b", 0, 0, 0.5], ["Mg", "2d", "1/3", "2/3", 0.5178], ["Si", "6g", 0.0093, 0.3379, 0.2427], ["O", "6g", 0.0013, 0.8254, 0.6756], ["O", "6g", 0.0514, 0.3572, 0.0275], ["O", "6g", 0.1562, 0.6656, 0.701], ["O", "6g", 0.1558, 0.4903, 0.3513]], "relaxed_in": "r²SCAN", "starting_structure": "a calculated one from the Materials Project"}, "values": {"has_imaginary_modes": false, "highest_frequency_cm-1": 1044, "optical_frequencies_at_gamma_cm-1": [25, 37, 37, 56, 61, 61, 68, 68, 88, 88, 88, 88, 88, 89, 95, 95, 106, 107, 109, 109, 109, 118, 118, 124, 125, 132, 132, 134, 142, 142, 163, 165, 165, 169, 169, 181, 181, 192, 192, 196, 200, 200, 201, 203, 203, 209, 218, 220, 229, 229, 232, 232, 239, 251, 253, 255, 258, 258, 259, 259, 277, 278, 305, 305, 310, 310, 310, 310, 316, 350, 350, 354, 355, 370, 370, 386, 386, 391, 391, 406, 408, 487, 487, 488, 489, 490, 490, 495, 495, 495, 501, 501, 515, 519, 525, 535, 535, 535, 535, 828, 828, 828, 828, 836, 837, 837, 849, 849, 850, 855, 855, 862, 862, 868, 872, 927, 944, 965, 965, 966, 966, 984, 985], "highest_longitudinal_frequency_at_gamma_cm-1": 1044, "frequencies_at_zone_boundary_cm-1": {"A": [26, 26, 57, 57, 64, 64, 67, 67, 77, 77, 89, 92, 101, 104, 104, 104, 111, 111, 113, 114, 114, 114, 120, 126, 128, 129, 129, 131, 133, 133, 142, 144, 144, 161, 161, 167, 173, 175, 175, 179, 179, 179, 194, 194, 199, 203, 203, 210, 210, 226, 228, 228, 231, 232, 232, 239, 240, 244, 260, 260, 261, 261, 266, 281, 289, 305, 305, 307, 307, 309, 309, 349, 357, 357, 367, 367, 370, 372, 390, 390, 392, 392, 395, 395, 477, 477, 483, 483, 494, 494, 495, 495, 500, 500, 502, 514, 515, 526, 526, 528, 528, 539, 828, 828, 828, 828, 837, 837, 843, 847, 847, 850, 852, 852, 864, 864, 877, 880, 930, 932, 977, 977, 979, 979, 986, 1044], "M": [33, 41, 44, 49, 51, 52, 55, 56, 68, 70, 78, 80, 84, 91, 91, 92, 97, 97, 103, 104, 105, 106, 108, 111, 112, 121, 122, 125, 128, 133, 137, 141, 151, 165, 167, 172, 179, 180, 183, 187, 190, 190, 191, 195, 195, 198, 203, 208, 210, 212, 214, 225, 226, 227, 230, 234, 235, 238, 249, 265, 266, 276, 280, 289, 298, 299, 300, 309, 310, 312, 332, 334, 344, 350, 350, 371, 373, 377, 382, 390, 392, 394, 401, 406, 482, 487, 487, 489, 491, 496, 496, 502, 502, 507, 508, 511, 521, 524, 532, 537, 538, 544, 826, 826, 827, 832, 837, 839, 839, 839, 844, 850, 853, 860, 861, 866, 875, 926, 927, 943, 966, 967, 974, 974, 979, 981], "L": [36, 47, 60, 63, 67, 69, 79, 84, 86, 86, 89, 91, 92, 97, 99, 106, 106, 109, 111, 111, 114, 116, 117, 118, 122, 129, 131, 133, 136, 139, 143, 146, 146, 156, 165, 173, 176, 180, 180, 186, 186, 188, 191, 191, 191, 196, 197, 206, 210, 212, 214, 222, 222, 233, 234, 239, 243, 246, 252, 262, 264, 266, 279, 289, 301, 303, 304, 307, 309, 311, 315, 317, 348, 355, 357, 369, 375, 376, 381, 388, 390, 400, 404, 422, 479, 481, 484, 487, 490, 491, 493, 495, 500, 500, 501, 504, 517, 519, 525, 531, 534, 535, 828, 830, 830, 832, 834, 834, 837, 839, 842, 853, 855, 862, 868, 872, 881, 900, 904, 921, 977, 978, 983, 984, 1010, 1013]}, "dispersion_cm-1": {"(ζ, 0, 0)": {"ζ = 0": [0, 0, 0, 25, 37, 45, 56, 61, 61, 69, 75, 88, 88, 88, 88, 89, 93, 95, 95, 106, "…", 965, 965, 966, 975, 984, 985], "ζ = 1/4*": [27, 30, 32, 40, 48, 49, 53, 59, 64, 69, 76, 81, 87, 88, 90, "…", 966, 968, 976, 981, 983], "ζ = 1/2": [33, 41, 44, 49, 51, 52, 55, 56, 69, 70, 78, 80, 84, 91, 91, "…", 967, 974, 974, 979, 981]}, "(ζ, ζ, 0)": {"ζ = 0": [0, 0, 0, 25, 37, 45, 56, 61, 61, 69, 75, 88, 88, 88, 88, 89, 93, 95, 95, 106, "…", 965, 965, 966, 975, 984, 985], "ζ = 1/3*": [42, 44, 44, 48, 48, 54, 56, 56, 63, 72, 72, 74, 90, 92, 92, 93, 98, 98, 103, 103, 105, 109, 109, "…", 942, 967, 971, 971, 972, 980, 980], "ζ = 1/2": [33, 41, 44, 49, 51, 52, 55, 56, 69, 70, 78, 80, 84, 91, 91, "…", 967, 974, 974, 979, 981]}, "(0, 0, ζ)": {"ζ = 0": [0, 0, 0, 26, 37, 37, 56, 61, 61, 69, 69, 88, 88, 88, 88, 88, 89, 95, 95, 106, 107, 109, 109, 112, 118, 118, "…", 944, 965, 965, 966, 966, 984, 1044], "ζ = 1/4*": [30, 30, 35, 35, 65, 65, 67, 70, 72, 72, 83, 85, 85, 92, 98, 100, 100, 100, 100, 105, 107, 111, 111, "…", 938, 971, 971, 973, 973, 985, 1044], "ζ = 1/2": [26, 26, 57, 57, 64, 64, 67, 67, 77, 77, 89, 92, 101, 104, 104, 104, 111, 111, 113, 114, 114, 114, 120, "…", 932, 977, 977, 979, 979, 986, 1044]}}, "density_of_states": {"bin_width_cm-1": 100, "percent_of_modes": [13, 23, 16, 13, 8, 8, 0, 0, 12, 6, 1]}, "mean_frequency_cm-1": 376, "mean_frequency_by_element_cm-1": {"Ba": 107, "Mg": 292, "Si": 586, "O": 435}, "debye_temperature_of_the_mean_frequency_K": 721, "widest_gap_cm-1": 282, "branch_groups": [{"branches": 84, "range_cm-1": [0, 422], "kinetic_energy_percent": {"O": 51, "Ba": 32, "Mg": 10}}, {"branches": 18, "range_cm-1": [477, 544], "kinetic_energy_percent": {"O": 74, "Si": 24}}, {"branches": 18, "range_cm-1": [826, 944], "kinetic_energy_percent": {"O": 71, "Si": 29}}, {"branches": 6, "range_cm-1": [965, 1044], "kinetic_energy_percent": {"O": 56, "Si": 43}}], "zero_point_energy_meV_per_atom": 69.9, "vibrational_free_energy_meV_per_atom": {"50 K": 70, "100 K": 67, "200 K": 56, "298 K": 36, "600 K": -57, "1000 K": -236}, "vibrational_entropy_J_per_K_mol_atoms": {"50 K": 2.2, "100 K": 6.8, "200 K": 15.3, "298 K": 22.1, "600 K": 36.7, "1000 K": 48.7}, "isochoric_heat_capacity_J_per_K_mol_atoms": {"50 K": 4.2, "100 K": 9.3, "200 K": 15.3, "298 K": 18.6, "600 K": 22.7, "1000 K": 24.0}, "isochoric_specific_heat_at_298_K_J_per_g_K": 0.42, "mean_on_site_force_constant_N_per_m": {"Ba": 116, "Mg": 130, "Si": 723, "O": 248}, "rms_displacement_along_one_axis_at_298_K_Å": {"Ba": 0.092, "Mg": 0.079, "Si": 0.068, "O": 0.112}, "rms_displacement_along_one_axis_at_0_K_Å": {"Ba": 0.037, "Mg": 0.052, "Si": 0.041, "O": 0.063}, "rms_displacement_by_axis_at_298_K_Å": {"Ba": {"c": 0.084, "perpendicular to c": 0.095}, "Mg": {"c": 0.084, "perpendicular to c": 0.077}, "Si": {"c": 0.067, "perpendicular to c": 0.069}, "O": {"c": 0.108, "perpendicular to c": 0.114}}}, "ground_state": {"method": "r²SCAN", "program": "dft", "energy_above_hull_meV_per_atom": 3, "magnetic_order": "none"}, "notes_on_the_results": {"notes": ["The zone's boundary is listed only where a wave doubles the cell. The softest mode there has 75% of its kinetic energy on Ba and 25% on O, and moves the atoms mostly perpendicular to c. Ba moves furthest."]}, "run_times": {"this_property": ["r²SCAN single point (42 atoms, 24 k-points): 31 s on 4 vCPUs (AMD EPYC).", "r²SCAN single point, 194 runs: from 18 s (42 atoms, 24 k-points) to 50 s (84 atoms, 12 k-points) on 16 vCPUs (AMD EPYC), summing to 1.8 h.", "r²SCAN DFPT permittivity and Born charges with their ground state (42 atoms, 18 k-points, further k-points of its own for the field's response): 31 s on 16 vCPUs (AMD EPYC).", "phonopy, phonon spectrum and thermal properties from given force constants (42 atoms): 65 s on 4 vCPUs (Intel Xeon).", "phonopy, phonon density of states from given force constants (42 atoms): 23 s on 4 vCPUs (Intel Xeon).", "phonopy, phonon dispersion from given force constants (42 atoms): 3 s on 4 vCPUs (Intel Xeon).", "Together these used 29 vCPU-hours."]}}